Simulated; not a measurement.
{"formula": "Tl6SeS2", "space_group": "P31m", "property": "spin–orbit splittings at the band edges", "method": {"name": "r²SCAN with spin–orbit coupling", "program": "dft", "known_error": "In our tests on 11 semiconductors with no atom heavier than tellurium, r²SCAN's split-off energies were typically 5% under the measured ones (in Carrier and Wei, arXiv:cond-mat/0403409), while its gaps are usually too narrow, and its spin splittings have had only one test against measurement (Sakano et al., arXiv:1205.3005)."}, "notes": ["The bands, and so the gap, were made self-consistent with spin–orbit coupling, with no atom moved.", "Coordinates of k are in the reciprocal axes of the conventional cell.", "The remaining notes are on the crystal's structure and ground state.", "The gap in r²SCAN+rVV10 is typically 20 to 30% too narrow, by our tests.", "With spin–orbit coupling a gap in r²SCAN+rVV10 is usually too narrow, so it needn't be nearer the real one than the gap without."], "caution": "The crystal's structure or ground state is in some doubt; see the notes after the results.", "values": {"r²SCAN_gap_without_the_coupling_eV": 1.27, "r²SCAN_gap_with_the_coupling_eV": 1.11, "valence_top_at": "near k = (0.67, −0.33, 0.35)", "conduction_bottom_at": "near k = (0.56, −0.17, 0.19)", "valence_spin_splitting_meV": 55, "conduction_spin_splitting_meV": 24}, "structure": {"cell": {"a": 7.103, "c": 6.068}, "sites": [["Tl", "3c", 0.2884, 0, 0], ["Tl", "3c", 0.6056, 0, 0.451], ["Se", "1a", 0, 0, 0.6058], ["S", "2b", "1/3", "2/3", 0.7739]], "relaxed_in": "r²SCAN+rVV10", "starting_structure": "a calculated one, made by putting other elements into a structure from the Materials Project or the Crystallography Open Database and relaxing it with the learned potential PET-OMat"}, "ground_state": {"method": "r²SCAN+rVV10", "program": "dft", "energy_above_hull_meV_per_atom": 0, "magnetic_order": "none"}, "notes_on_the_results": {"notes": ["Without the coupling, neither edge is a threefold level that lies clear of the other bands, so no split-off energy is given.", "Spins at the valence edge: the band's two branches lie 55 meV apart. The edge is a valley away from the k-points at which time reversal makes them meet, so it has no linear coefficient. Of such points the band comes nearest to the edge at L, 76 meV lower, near which its branches part by 2αk, with α of 0.17 eV Å along [2 1 0], 0.09 roughly along [0 0 1], and next to nothing at right angles to both.", "Spins at the conduction edge: the band's two branches lie 24 meV apart. The edge is a valley away from the k-points at which time reversal makes them meet, so it has no linear coefficient. Of such points the band comes nearest to the edge at L, 46 meV higher, near which its branches part by 2αk, with α of 0.21 eV Å roughly along [0 1 −1] and next to nothing across it.", "The remaining notes are on the crystal's structure and ground state.", "The crystal's relaxation moved far from the starting structure."]}, "run_times": {"this_property": ["r²SCAN single point, 2 runs (9 atoms): 8 s (4×4×4 k-mesh) and 12 s (150 k-points) on 4 vCPUs (Intel Xeon).", "r²SCAN single point with band energies, 5 runs (9 atoms, 4×4×4 k-mesh): from 13 s (bands at 21 k-points) to 46 s (bands at 90 k-points) on 4 vCPUs, summing to 1.9 min.", "r²SCAN+SOC single point with band energies (9 atoms, 4×4×4 k-mesh, with a search for the band edges over many further k-points): 29 s on 16 vCPUs (AMD EPYC).", "Together these used 17 vCPU-minutes."]}}